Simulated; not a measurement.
{"formula": "MgCd3Te4", "space_group": "P-43m", "property": "barrier to an atom's migration", "of": {"atom": "Te", "mechanism": "interstitial", "path": "the easiest"}, "method": {"name": "HSE06 in a supercell, on paths from nudged elastic bands in the learned potential PET-MAD", "program": "The DFT code, with UPET 0.3.1 and ASE 3.30 for the paths", "known_error": "In our tests on 21 barriers of charged defects in insulators, nearly all of them vacancies, HSE06 missed the measured one by 0.16 eV on average and was too low in 17, where r²SCAN missed by 0.13 eV; none of those defects was neutral."}, "notes": ["The barrier is the least energy, above the lowest form of one isolated interstitial, at which the hops that were found join into an endless path. The energy to make the interstitial, its binding to other defects, and zero-point motion are left out.", "The supercell has 64 atoms and repeats every 13.0 Å, with the crystal's lattice held. The supercell is neutral, but its interstitial may pass charge to the crystal's bands, and a real one may be charged. The lattice is r²SCAN+rVV10's, and HSE06's own could give another barrier. Nothing is added to HSE06 for the dispersion forces that the ground state's method has.", "The potential's own values, the hops' lengths, the neighbours at the saddle and the size corrections come from structures that the learned potential PET-MAD relaxed and DFT didn't. The potential was trained on r²SCAN.", "Each energy has its own size correction, for the strain between the defect and its periodic copies, which the potential finds in a cell of 256 atoms.", "HSE06 samples the supercell's whole zone with one special k-point.", "For such a defect a potential can be much farther from DFT than for a simple ion in a salt.", "Fixed settings of the search for hops, unless a run says otherwise: BFGS relaxes the defect's forms to 0.015 eV/Å or for 150 steps, whichever comes first. A band starts with 5 to 9 images between its ends, and has springs of 1 eV/Å² and the improved tangent. FIRE moves it to 0.3 eV/Å or for 25 steps, and then, with its top image climbing and looser limits for the others, to 0.04 eV/Å or for 80 steps. A band that passes a resting place is split there. A top image that hasn't settled is then moved on its own, by BFGS. A hop is given up if its ends relax to other places, if over 0.12 eV/Å is left on its top image, or if an atom jumps over 2.2 Å between images. In a larger cell BFGS relaxes each form and saddle to 0.01 eV/Å or for 110 steps, with a saddle kept from moving along its band. Any band still running 120 minutes into the search is stopped, and so is any relaxation at 180 minutes.", "Fixed settings of DFT's correction of a hop: it takes up to 10 quasi-Newton steps, which start from the potential's force constants and move no atom over 0.2 Å. They end once the next is predicted to change the energy by under 0.02 eV, or 0.06 after the last that is allowed, and that change is added. A saddle whose first forces reach 0.15 eV/Å (rms) is also tested by a step off it, if any step is left. HSE06 takes its own such steps after the semilocal functional's, from that one's geometry and force constants wherever it has settled the cell.", "The values leave out spin–orbit coupling.", "The remaining notes are on the crystal's structure and ground state.", "The gap in r²SCAN+rVV10 is typically 20 to 30% too narrow, by our tests.", "With spin–orbit coupling a gap in r²SCAN+rVV10 is usually too narrow, so it needn't be nearer the real one than the gap without."], "caution": "Some of these results are doubtful; see the notes after them.", "structure": {"cell": {"a": 6.496}, "sites": [["Mg", "1a", 0, 0, 0], ["Cd", "3c", 0, 0.5, 0.5], ["Te", "4e", 0.2472, 0.2472, 0.2472]], "relaxed_in": "r²SCAN+rVV10", "starting_structure": "an ordered model of a disordered alloy, made by putting other elements into a structure from the Materials Project or the Crystallography Open Database and relaxing it with the learned potential PET-OMat"}, "values": {"barrier_eV": 0.13, "path_crosses_the_crystal": "along ⟨110⟩, or along a like direction in a separate row", "hops_calculated_in_DFT": [{"between": "form A and form A", "atoms_move_by_Å": [1.74, 1.42, 1.42], "saddle_above_the_lowest_form_eV": 0.13}], "energy_above_the_lowest_form_eV": {"form A": 0.0, "form B": 0.21}, "neighbours_of_the_atom_that_moves_farthest": {"at_the_limiting_saddle": "1 Cd at 2.67 Å and 2 Mg at 3.35 Å", "nearest_other_atom_there": "Te at 2.95 Å", "nearest_Cd_there_had_they_not_moved": "1.91 Å"}, "size_correction_in_the_barrier_eV": -0.02, "by_the_learned_potential_alone": {"barrier_eV": 0.2, "energies_along_the_limiting_hop_without_size_correction_eV": [0.0, 0.07, 0.17, 0.22, 0.17, 0.07, 0.0], "limiting_hop_bows_by_Å": 0.1}}, "ground_state": {"method": "r²SCAN+rVV10", "program": "dft", "energy_above_hull_meV_per_atom": 2, "magnetic_order": "none"}, "notes_on_the_results": {"notes": ["As the potential relaxes it, without DFT, the interstitial can rest in several forms. Form A is a pair of Te atoms 2.79 Å apart, in place of one on a site of Te. Form B, which is 0.12 eV higher, is a pair of Te atoms 2.79 Å apart, in place of one on a site of Te.", "For the lowest interstitial, the limiting saddle and the other form, DFT's energy is that of a structure which the potential relaxed and DFT didn't, since DFT's forces on it were already small.", "For comparison, r²SCAN+rVV10 by the DFT code puts the limiting saddle 0.13 eV above the same form of the interstitial, with the same correction for the cell's size, where HSE06 has 0.13. The semilocal functional's forces were already small for the interstitial and the saddle, which it left as the potential had relaxed them.", "The interstitial and the saddle were both started with a spin, and ended with none.", "On the interstitial and the saddle as the potential had relaxed them, HSE06 found forces of 0.03 and 0.03 eV/Å (rms), so small that the gain from relaxing was only estimated.", "HSE06's barrier was sought only for the easiest path. In the semilocal functional, the easiest path takes 0.13 eV, and joining hops into one network in all three directions takes 0.36 eV, by a calculation that rests partly on structures which only the potential relaxed.", "In the supercell the potential has 0.22 eV for the saddle that limits its own easiest path, and on the same structures, with no atom moved, a second potential, PET-OMat, has 0.12 eV.", "The search follows a limited number of forms and hops, and can miss a lower path. Of 20 candidate hops, 12 were followed to a saddle, and 5 of those proved to be several hops in a row."]}, "run_times": {"this_property": ["HSE06 single point (8 atoms, 3×3×3 k-mesh): 8 s on 16 vCPUs (AMD EPYC).", "HSE06 single point, 3 runs (65 atoms, 1 k-point, spin-polarised): 2.7 to 3.2 min each on 32 vCPUs (AMD EPYC), summing to 8.6 min.", "The learned potential PET-MAD, relaxations and nudged elastic bands for an interstitial's hops (65 atoms, at least 12 paths, minima and saddles relaxed again with 257 atoms): 12 min on 16 vCPUs (AMD EPYC).", "The learned potential PET-MAD, finite-difference Hessian to precondition DFT's steps, 3 runs (65 atoms): 41 to 46 s each on 4 vCPUs (Intel Xeon), summing to 2.1 min.", "r²SCAN+rVV10 single point, 3 runs (65 atoms, 1 k-point, spin-polarised): 41 to 48 s each on 16 vCPUs (AMD EPYC), summing to 2.2 min.", "Together these used 8.6 vCPU-hours."]}}